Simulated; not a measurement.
{"formula": "VOCl", "space_group": "Pmmn", "property": "relaxed structure and ground state", "method": {"name": "revPBE+D3", "program": "dft", "in_general": "The crystal is relaxed with density functional theory in a plane-wave PAW code, using revPBE+D3, with spin. That is revPBE, a GGA functional, with the D3(BJ) correction for dispersion forces. DFT starts from a learned potential's guess (PET-MAD or PET-OMat) where that lies near the starting structure, and from the starting structure too where the guess goes far. A few collinear magnetic orders are tried wherever a moment survives, and the relaxation keeps the starting symmetry unless such an order lowers it. All this is at 0 K, for perfectly ordered crystals, without zero-point energy, spin–orbit coupling or a Hubbard U.", "caveats": ["The ground state's runs didn't search the filling of the open d or f shell, so a state of lower energy, perhaps with a gap, may have been missed."]}, "structure": {"origin_choice": 2, "cell": {"a": 3.268, "b": 3.725, "c": 7.766}, "sites": [["V", "2a", 0.25, 0.25, 0.1209], ["O", "2b", 0.25, 0.75, 0.0545], ["Cl", "2b", 0.25, 0.75, 0.663]], "relaxed_in": "revPBE+D3", "starting_structure": "a measured one from the Crystallography Open Database", "before_relaxation": {"space_group": "Pmmn", "origin_choice": 2, "cell": {"a": 3.3, "b": 3.78, "c": 7.91}, "sites": [["V", "2a", 0.25, 0.25, 0.1148], ["O", "2b", 0.25, 0.75, 0.0458], ["Cl", "2b", 0.25, 0.75, 0.6721]]}}, "values": {"volume_Å3_per_atom": 15.76, "density_g_per_cm3": 3.6, "formation_energy_eV_per_atom": -1.708, "band_gap_eV": 0.0, "magnetic_order": "antiferromagnetic", "net_spin_moment_μB_per_formula_unit": 0.0, "largest_atomic_spin_moment_μB": 1.45}, "measured": ["Measured at an unlisted temperature: a = 3.300 Å, b = 3.780 Å and c = 7.910 Å (Haase and Brauer, Acta Crystallographica B 31, 2521, 1975; COD 2106692). The relaxed volume is 4.2% smaller. In the measured cell, the relaxed fractional coordinates put every atom within 0.08 Å of its measured place."], "notes_on_the_results": {"notes": ["Relaxed VOCl: space group Pmmn, 6 atoms in the primitive cell, 15.76 Å³ per atom, 3.60 g/cm³", "Neighbours: V has 4 O (2 at 1.93 and 2 at 2.13 Å) and 2 Cl at 2.34 Å [VO₄Cl₂ octahedron, uneven bonds, angles 80 to 101°]. O has 4 V (2 at 1.93 and 2 at 2.13 Å). Cl has 2 V at 2.34 Å (88° apart). The shortest V–V distance is 3.11 Å.", "The strongest bonds, judged by their lengths, form layers, and the shortest contact between those is Cl–Cl at 3.54 Å.", "DFT ends in this structure both from the starting structure and from a learned potential's guess.", "Formation energy: −1.708 eV per atom, from bcc V (space group Im-3m), O₂ molecules and Cl₂ molecules.", "Magnetism: antiferromagnetic, with no net moment. Spins are opposed in 1/4 of the V–V pairs at 3.11 Å and in half at 3.27 Å. The spins form (102) layers 2.5 Å apart, two up and two down. The pairs that O bridges at over 140° are V–O–V at 3.73 Å (149°), all parallel. The moments within atomic spheres, whose radii are about 0.4 of each atom's shortest bond and so grow with it, are V ±1.45, O ±0.04 μB.", "This is the lowest state found from nine collinear starts. On the structure relaxed from parallel spins, rougher runs with fewer k-points give the states these energies in meV per V, by the share of V–V pairs that are opposed: parallel, 0; none at 3.11 Å, none at 3.73 Å and all at 6.33 Å, +1.1; this order (1/4 at 3.11 Å, none at 3.73 Å and 3/4 at 6.33 Å), +4.0; all at 3.11 Å, none at 3.73 Å and none at 6.33 Å, +12.5; half at 3.11 Å, all at 3.73 Å and half at 6.33 Å, +44. With each relaxed and with the full k-points, this state lies 8.2 meV per V below parallel spins. The list leaves out further states, from +16.9 up.", "This order strains the crystal by up to 0.3% and shifts atoms by up to 0.06 Å, which is averaged out in the structure above. Before that averaging, half of V has 4 O (2 at 1.93, 1 at 2.10 and 1 at 2.12 Å) and half has 4 O (2 at 1.93, 1 at 2.13 and 1 at 2.16 Å).", "Band gap (revPBE+D3): none, so it is a metal. The density of states at the Fermi level, averaged over about 0.1 eV, is 0.63 per eV per atom."]}, "run_times": {"this_calculation": ["revPBE+D3 single point, 13 runs: from 3 s (6 atoms, 210 k-points, light settings) to 17 s (12 atoms, 96 k-points, spin-polarised, light settings) on 4 vCPUs, summing to 1.7 min.", "revPBE+D3 single point, 2 runs (24 atoms, 56 k-points, spin-polarised, light settings): 7 to 9 s each on 16 vCPUs.", "revPBE+D3 relaxation, 9 runs (spin-polarised): from 7 s (6 atoms, 336 k-points, 9 steps) to 45 s (24 atoms, 108 k-points, 10 steps) on 16 vCPUs, summing to 3.1 min.", "revPBE+D3 relaxation (6 atoms, 144 k-points, spin-polarised, 5 steps): 9 s on 4 vCPUs (AMD EPYC).", "revPBE+D3 single point with band energies (24 atoms, 224 k-points, bands at 192 k-points, spin-polarised): 87 s on 16 vCPUs (Intel Xeon).", "s-dftd3, D3 dispersion energies at several volumes (6 atoms): 2 s on 4 vCPUs (AMD EPYC).", "Together these used 85 vCPU-minutes."]}}